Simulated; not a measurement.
{"formula": "LaAu3Zn2", "space_group": "Cmcm", "property": "orbital make-up of the electronic states", "method": {"name": "r²SCAN, with Löwdin's projections of the states", "program": "our DFT code", "known_error": "In our tests on 61 crystals, our DFT code and VASP agreed within 0.05 eV on a centre and 1 point on a share nine times in ten, but another choice of orbitals often changes a share by 10 to 60% of itself, and typically moves a centre by 0.1 eV, or by 0.3 for an early metal's d and 0.7 for a metal's p."}, "notes": ["Our DFT code projects the states on free atoms' orbitals, made orthogonal by Löwdin's method, and our own script averages over energy, so counts and shares are approximate.", "A shell's centre is the mean energy of the middle 80% of its filled states, over all its element's atoms, and its marks are the means around their 10% and 90% points. Its count includes its share of the bonds, so a formally empty shell has one too.", "In our tests against measurement (in arXiv:1505.05245 and arXiv:2007.11150), r²SCAN put the d states of Zn and Cd 1.6 to 3.2 eV too high.", "Energies are from the Fermi level, and states are counted down to −12 eV, or −17 for La 5d and Zn 3d. A shell may have gaps between its marks, so its centre is a mean and needn't be a level. Weight in a distant band can pull a mark far out, and the centre too.", "Densities of states are of both spins, and are converged to about 5%, except beside narrow peaks and in dips. Those at the Fermi level are averaged over about 0.1 eV, so beside a steep edge they take in its tail.", "The d shell of La is wide enough to take in part of the neighbours' states, so its weight in the filled states and at the Fermi level can be too high.", "The f shell of La is empty in the free atom, so its count is mixed in from other states, and its weight in the filled states and at the Fermi level depends much on the projection.", "These states are calculated without spin–orbit coupling, which would split Au 5d."], "caution": "Some of these results are doubtful; see the notes after them.", "values": {"filled_shells": {"La 5d": {"electrons_per_atom": 2.3, "centre_eV": -2.68, "lower_mark_eV": -6.6, "upper_mark_eV": -0.3}, "La 4f": {"electrons_per_atom": 0.2, "centre_eV": -2.17, "lower_mark_eV": -5.6, "upper_mark_eV": -0.2}, "Au 5d": {"electrons_per_atom": 9.7, "centre_eV": -4.92, "lower_mark_eV": -6.7, "upper_mark_eV": -3.6}, "Zn 3d": {"electrons_per_atom": 10.0, "centre_eV": -7.61, "lower_mark_eV": -8.0, "upper_mark_eV": -6.5}}, "states_at_the_fermi_level_per_eV_per_atom": 0.37, "mean_states_per_eV_per_atom_in_ranges_from_the_fermi_level": {"−1.5 to 0 eV": 0.34, "−0.3 to 0 eV": 0.38, "0 to 0.3 eV": 0.49, "0 to 1.5 eV": 0.5}, "shares_at_the_fermi_level_percent": {"La 5d": 37, "Au 5d": 6, "La 4f": 6, "Zn 3d": 1, "the rest": 50}, "states_at_the_fermi_level_per_eV_per_atom_of_its_element": {"La 5d": 0.83, "La 4f": 0.13, "Au 5d": 0.048, "Zn 3d": 0.006}}, "structure": {"cell": {"a": 10.279, "b": 8.799, "c": 5.369}, "sites": [["La", "4c", 0, 0.1923, 0.25], ["Au", "4c", 0, 0.5529, 0.25], ["Au", "8g", 0.1769, 0.786, 0.25], ["Zn", "8e", 0.2803, 0, 0]], "relaxed_in": "r²SCAN", "starting_structure": "a calculated one from the Alexandria database"}, "ground_state": {"method": "r²SCAN", "program": "our DFT code", "energy_above_hull_meV_per_atom": 33, "magnetic_order": "none"}, "notes_on_the_results": {"notes": ["Within 1.5 eV of the Fermi level the density of states, per eV and atom and averaged over about 0.1 eV, is highest (1.34) at the upper end of that range. Within 1.5 eV of the Fermi level it is lowest (0.26) at −1.00 eV.", "The rest of the states lies in shells that aren't named, such as most elements' outer s, or in no orbital, as between the atoms. At the Fermi level it is so large that the named shells are a poor description. Most metals' empty p shells aren't projected on, so their neighbours' counts and shares take in part of that weight."]}, "run_times": {"this_property": ["Our DFT code, r²SCAN single point with density of states (12 atoms, 252 k-points, 1,200-point k-mesh for the density of states): 41 s on 16 vCPUs (AMD EPYC)."]}}